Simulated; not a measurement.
{"series": "Responses to fields and strains: GaN with n P on anion sites, in a cell of 48 formula units, stress-free", "what_changes": "the number n", "about": "These values are gathered from the members' own records, and the series may have further members that aren't given here. A pair of members is compared in the methods that have both. The methods disagree on it if two put it in opposite orders, each by more than any stated margin, and it's otherwise too close to tell if one is within that margin. Signs are counted likewise. A percentage is null where the mean size is within the margin. Agreement between methods doesn't show that they're right.", "quantities": [{"quantity": "the wurtzite phase's static permittivity along c", "methods_and_checks": ["DFT, for one domain at 0 K, from structures that the learned potential PET-MAD proposed. Each functional has its own relaxations. Against measurements, the static permittivity of stress-free cells in r²SCAN+rVV10 had errors of +0 to +1% (2 values) in GaN."], "members": [{"member": "n = 0 (Ga48N48)", "r²SCAN+rVV10": 10.54, "r²SCAN": 10.63, "PBEsol": 11.19, "LDA": 10.7, "HSE06": 10.28}, {"member": "n = 1 (Ga48PN47)", "r²SCAN+rVV10": 10.73, "r²SCAN": 10.82, "PBEsol": 11.42, "LDA": 10.92, "HSE06": 10.46}, {"member": "n = 2 (Ga48P2N46)", "r²SCAN+rVV10": 11.01, "r²SCAN": 11.09, "PBEsol": 11.75, "LDA": 11.26, "HSE06": 10.72}, {"member": "n = 4 (Ga48P4N44)", "r²SCAN+rVV10": 11.4, "r²SCAN": 11.48, "PBEsol": 12.23, "LDA": 11.74, "HSE06": 11.09}], "agreement": {"margin": 0.05, "all methods": {"on_each_member's_sign": {"agree": 4, "disagree": 0}, "on_each_pair's_order": {"agree": 6, "disagree": 0}}, "r²SCAN against r²SCAN+rVV10": {"on_each_member's_sign": {"agree": 4, "disagree": 0}, "on_each_pair's_order": {"agree": 6, "disagree": 0}, "mean_difference": 0.085, "mean_absolute_difference_as_percent_of_the_mean_size": 0.8, "mean_absolute_difference_in_changes_between_members_as_percent_of_their_mean_size": 1.4}, "PBEsol against r²SCAN+rVV10": {"on_each_member's_sign": {"agree": 4, "disagree": 0}, "on_each_pair's_order": {"agree": 6, "disagree": 0}, "mean_difference": 0.728, "mean_absolute_difference_as_percent_of_the_mean_size": 6.7, "mean_absolute_difference_in_changes_between_members_as_percent_of_their_mean_size": 20.6}, "LDA against r²SCAN+rVV10": {"on_each_member's_sign": {"agree": 4, "disagree": 0}, "on_each_pair's_order": {"agree": 6, "disagree": 0}, "mean_difference": 0.235, "mean_absolute_difference_as_percent_of_the_mean_size": 2.2, "mean_absolute_difference_in_changes_between_members_as_percent_of_their_mean_size": 21.0}, "HSE06 against r²SCAN+rVV10": {"on_each_member's_sign": {"agree": 4, "disagree": 0}, "on_each_pair's_order": {"agree": 6, "disagree": 0}, "mean_difference": -0.282, "mean_absolute_difference_as_percent_of_the_mean_size": 2.6, "mean_absolute_difference_in_changes_between_members_as_percent_of_their_mean_size": 5.9}}}, {"quantity": "the wurtzite phase's e33, in C/m²", "methods_and_checks": ["DFT, for one domain at 0 K, from structures that the learned potential PET-MAD proposed. Each functional has its own relaxations. This quantity wasn't checked against measurements in GaN."], "members": [{"member": "n = 0 (Ga48N48)", "r²SCAN+rVV10": 0.79, "r²SCAN": 0.73, "PBEsol": 0.75, "LDA": 0.81, "HSE06": 0.77}, {"member": "n = 1 (Ga48PN47)", "r²SCAN+rVV10": 0.75, "r²SCAN": 0.69, "PBEsol": 0.71, "LDA": 0.77, "HSE06": 0.73}, {"member": "n = 2 (Ga48P2N46)", "r²SCAN+rVV10": 0.76, "r²SCAN": 0.69, "PBEsol": 0.72, "LDA": 0.78, "HSE06": 0.73}, {"member": "n = 4 (Ga48P4N44)", "r²SCAN+rVV10": 0.71, "r²SCAN": 0.64, "PBEsol": 0.69, "LDA": 0.75, "HSE06": 0.69}], "agreement": {"margin": 0.015, "all methods": {"on_each_member's_sign": {"agree": 4, "disagree": 0}, "on_each_pair's_order": {"agree": 5, "disagree": 0, "too_close_to_tell": 1}}, "r²SCAN against r²SCAN+rVV10": {"on_each_member's_sign": {"agree": 4, "disagree": 0}, "on_each_pair's_order": {"agree": 5, "disagree": 0, "too_close_to_tell": 1}, "mean_difference": -0.065, "mean_absolute_difference_as_percent_of_the_mean_size": 8.6, "mean_absolute_difference_in_changes_between_members_as_percent_of_their_mean_size": 16.0}, "PBEsol against r²SCAN+rVV10": {"on_each_member's_sign": {"agree": 4, "disagree": 0}, "on_each_pair's_order": {"agree": 5, "disagree": 0, "too_close_to_tell": 1}, "mean_difference": -0.035, "mean_absolute_difference_as_percent_of_the_mean_size": 4.7, "mean_absolute_difference_in_changes_between_members_as_percent_of_their_mean_size": 24.0}, "LDA against r²SCAN+rVV10": {"on_each_member's_sign": {"agree": 4, "disagree": 0}, "on_each_pair's_order": {"agree": 5, "disagree": 0, "too_close_to_tell": 1}, "mean_difference": 0.025, "mean_absolute_difference_as_percent_of_the_mean_size": 3.3, "mean_absolute_difference_in_changes_between_members_as_percent_of_their_mean_size": 24.0}, "HSE06 against r²SCAN+rVV10": {"on_each_member's_sign": {"agree": 4, "disagree": 0}, "on_each_pair's_order": {"agree": 5, "disagree": 0, "too_close_to_tell": 1}, "mean_difference": -0.0225, "mean_absolute_difference_as_percent_of_the_mean_size": 3.0, "mean_absolute_difference_in_changes_between_members_as_percent_of_their_mean_size": 12.0}}}, {"quantity": "the wurtzite phase's d33 with its plane clamped, in pm/V", "methods_and_checks": ["DFT, for one domain at 0 K, from structures that the learned potential PET-MAD proposed. Each functional has its own relaxations. This quantity wasn't checked against measurements in GaN."], "members": [{"member": "n = 0 (Ga48N48)", "r²SCAN+rVV10": 1.96, "r²SCAN": 1.82, "PBEsol": 1.96, "LDA": 1.98, "HSE06": 1.92}, {"member": "n = 1 (Ga48PN47)", "r²SCAN+rVV10": 1.9, "r²SCAN": 1.76, "PBEsol": 1.91, "LDA": 1.93, "HSE06": 1.86}, {"member": "n = 2 (Ga48P2N46)", "r²SCAN+rVV10": 1.95, "r²SCAN": 1.8, "PBEsol": 1.97, "LDA": 1.99, "HSE06": 1.9}, {"member": "n = 4 (Ga48P4N44)", "r²SCAN+rVV10": 1.9, "r²SCAN": 1.74, "PBEsol": 1.95, "LDA": 1.97, "HSE06": 1.84}], "agreement": {"margin": 0.05, "all methods": {"on_each_member's_sign": {"agree": 4, "disagree": 0}, "on_each_pair's_order": {"agree": 0, "disagree": 0, "too_close_to_tell": 6}}, "r²SCAN against r²SCAN+rVV10": {"on_each_member's_sign": {"agree": 4, "disagree": 0}, "on_each_pair's_order": {"agree": 2, "disagree": 0, "too_close_to_tell": 4}, "mean_difference": -0.147, "mean_absolute_difference_as_percent_of_the_mean_size": 7.7, "mean_absolute_difference_in_changes_between_members_as_percent_of_their_mean_size": null}, "PBEsol against r²SCAN+rVV10": {"on_each_member's_sign": {"agree": 4, "disagree": 0}, "on_each_pair's_order": {"agree": 0, "disagree": 0, "too_close_to_tell": 6}, "mean_difference": 0.02, "mean_absolute_difference_as_percent_of_the_mean_size": 1.0, "mean_absolute_difference_in_changes_between_members_as_percent_of_their_mean_size": null}, "LDA against r²SCAN+rVV10": {"on_each_member's_sign": {"agree": 4, "disagree": 0}, "on_each_pair's_order": {"agree": 0, "disagree": 0, "too_close_to_tell": 6}, "mean_difference": 0.04, "mean_absolute_difference_as_percent_of_the_mean_size": 2.1, "mean_absolute_difference_in_changes_between_members_as_percent_of_their_mean_size": null}, "HSE06 against r²SCAN+rVV10": {"on_each_member's_sign": {"agree": 4, "disagree": 0}, "on_each_pair's_order": {"agree": 2, "disagree": 0, "too_close_to_tell": 4}, "mean_difference": -0.0475, "mean_absolute_difference_as_percent_of_the_mean_size": 2.5, "mean_absolute_difference_in_changes_between_members_as_percent_of_their_mean_size": null}}}, {"quantity": "the wurtzite phase's thickness coupling kt², in %", "methods_and_checks": ["DFT, for one domain at 0 K, from structures that the learned potential PET-MAD proposed. Each functional has its own relaxations. This quantity wasn't checked against measurements in GaN."], "members": [{"member": "n = 0 (Ga48N48)", "r²SCAN+rVV10": 1.6, "r²SCAN": 1.4, "PBEsol": 1.5, "LDA": 1.7, "HSE06": 1.6}, {"member": "n = 1 (Ga48PN47)", "r²SCAN+rVV10": 1.5, "r²SCAN": 1.2, "PBEsol": 1.3, "LDA": 1.5, "HSE06": 1.5}, {"member": "n = 2 (Ga48P2N46)", "r²SCAN+rVV10": 1.5, "r²SCAN": 1.2, "PBEsol": 1.3, "LDA": 1.5, "HSE06": 1.4}, {"member": "n = 4 (Ga48P4N44)", "r²SCAN+rVV10": 1.3, "r²SCAN": 1.1, "PBEsol": 1.2, "LDA": 1.4, "HSE06": 1.3}], "agreement": {"margin": 0.15, "all methods": {"on_each_member's_sign": {"agree": 4, "disagree": 0}, "on_each_pair's_order": {"agree": 1, "disagree": 0, "too_close_to_tell": 5}}, "r²SCAN against r²SCAN+rVV10": {"on_each_member's_sign": {"agree": 4, "disagree": 0}, "on_each_pair's_order": {"agree": 1, "disagree": 0, "too_close_to_tell": 5}, "mean_difference": -0.25, "mean_absolute_difference_as_percent_of_the_mean_size": 16.9, "mean_absolute_difference_in_changes_between_members_as_percent_of_their_mean_size": 44.4}, "PBEsol against r²SCAN+rVV10": {"on_each_member's_sign": {"agree": 4, "disagree": 0}, "on_each_pair's_order": {"agree": 1, "disagree": 0, "too_close_to_tell": 5}, "mean_difference": -0.15, "mean_absolute_difference_as_percent_of_the_mean_size": 10.2, "mean_absolute_difference_in_changes_between_members_as_percent_of_their_mean_size": 44.4}, "LDA against r²SCAN+rVV10": {"on_each_member's_sign": {"agree": 4, "disagree": 0}, "on_each_pair's_order": {"agree": 1, "disagree": 0, "too_close_to_tell": 5}, "mean_difference": 0.05, "mean_absolute_difference_as_percent_of_the_mean_size": 3.4, "mean_absolute_difference_in_changes_between_members_as_percent_of_their_mean_size": 44.4}, "HSE06 against r²SCAN+rVV10": {"on_each_member's_sign": {"agree": 4, "disagree": 0}, "on_each_pair's_order": {"agree": 2, "disagree": 0, "too_close_to_tell": 4}, "mean_difference": -0.025, "mean_absolute_difference_as_percent_of_the_mean_size": 1.7, "mean_absolute_difference_in_changes_between_members_as_percent_of_their_mean_size": 33.3}}}, {"quantity": "the wurtzite phase's C33, in GPa", "methods_and_checks": ["DFT, for one domain at 0 K, from structures that the learned potential PET-MAD proposed. Each functional has its own relaxations. Against measurements, the stiffness of stress-free cells in r²SCAN+rVV10 had errors of −2 to +5% (5 values) in GaN."], "members": [{"member": "n = 0 (Ga48N48)", "r²SCAN+rVV10": 404.0, "r²SCAN": 399.0, "PBEsol": 382.0, "LDA": 409.0, "HSE06": 401.0}, {"member": "n = 1 (Ga48PN47)", "r²SCAN+rVV10": 396.0, "r²SCAN": 391.0, "PBEsol": 374.0, "LDA": 401.0, "HSE06": 394.0}, {"member": "n = 2 (Ga48P2N46)", "r²SCAN+rVV10": 389.0, "r²SCAN": 384.0, "PBEsol": 367.0, "LDA": 393.0, "HSE06": 387.0}, {"member": "n = 4 (Ga48P4N44)", "r²SCAN+rVV10": 375.0, "r²SCAN": 370.0, "PBEsol": 353.0, "LDA": 378.0, "HSE06": 373.0}], "agreement": {"margin": 1.5, "all methods": {"on_each_member's_sign": {"agree": 4, "disagree": 0}, "on_each_pair's_order": {"agree": 6, "disagree": 0}}, "r²SCAN against r²SCAN+rVV10": {"on_each_member's_sign": {"agree": 4, "disagree": 0}, "on_each_pair's_order": {"agree": 6, "disagree": 0}, "mean_difference": -5.0, "mean_absolute_difference_as_percent_of_the_mean_size": 1.3, "mean_absolute_difference_in_changes_between_members_as_percent_of_their_mean_size": 0.0}, "PBEsol against r²SCAN+rVV10": {"on_each_member's_sign": {"agree": 4, "disagree": 0}, "on_each_pair's_order": {"agree": 6, "disagree": 0}, "mean_difference": -22.0, "mean_absolute_difference_as_percent_of_the_mean_size": 5.6, "mean_absolute_difference_in_changes_between_members_as_percent_of_their_mean_size": 0.0}, "LDA against r²SCAN+rVV10": {"on_each_member's_sign": {"agree": 4, "disagree": 0}, "on_each_pair's_order": {"agree": 6, "disagree": 0}, "mean_difference": 4.25, "mean_absolute_difference_as_percent_of_the_mean_size": 1.1, "mean_absolute_difference_in_changes_between_members_as_percent_of_their_mean_size": 7.4}, "HSE06 against r²SCAN+rVV10": {"on_each_member's_sign": {"agree": 4, "disagree": 0}, "on_each_pair's_order": {"agree": 6, "disagree": 0}, "mean_difference": -2.25, "mean_absolute_difference_as_percent_of_the_mean_size": 0.6, "mean_absolute_difference_in_changes_between_members_as_percent_of_their_mean_size": 3.2}}}]}